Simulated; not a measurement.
{"material": "amorphous Ge₂₆Sb₁₇Se₅₇", "nominal_atomic_percent": {"Ge": 26.0, "Sb": 17.0, "Se": 57.0}, "how_its_cells_were_made": "A learned potential (a NEP) cooled 6 melts of about 100 atoms (starting temperature 1200 K) at 0.7 K/ps, under 0.3 GPa, and another, PET-MAD, annealed them. VASP, in r²SCAN+rVV10 without spin, then relaxed each glass's atoms and volume at 0 K. The melts were cooled under a load, which was chosen to bring six trial glasses near their measured densities. So fast a quench leaves more disorder than a real glass has, and the composition may really crystallise or unmix.", "cell": "Number 6 of 6. One cell's values scatter about the glass's.", "atoms_in_the_cell": {"Ge": 27, "Sb": 18, "Se": 59}, "structure": {"method": "A learned potential's quench, last relaxed in r²SCAN+rVV10 by our DFT code.", "cubic_cell_side_angstrom": 14.351, "positions_angstrom": {"Ge": [[6.31, 7.78, 10.57], [11.09, 13.42, 0.88], [10.64, 13.74, 4.76], [0.18, 3.64, 11.83], [10.18, 2.03, 12.18], [10.04, 2.55, 5.36], [2.03, 6.12, 8.88], [8.68, 12.12, 7.23], [1.78, 9.69, 8.57], [9.6, 7.82, 2.83], [5.18, 3.7, 2.07], [11.64, 6.4, 14.05], [3.26, 10.74, 11.81], [13.75, 2.82, 6.68], [8.51, 11.17, 2.0], [13.83, 0.79, 3.56], [2.92, 0.89, 2.35], [12.9, 7.94, 8.98], [9.25, 7.37, 8.72], [12.69, 3.28, 3.03], [13.4, 7.27, 2.55], [4.89, 5.98, 7.2], [11.33, 5.16, 10.73], [6.74, 3.31, 12.03], [13.29, 0.41, 12.57], [2.9, 1.29, 4.97], [0.86, 6.86, 13.18]], "Sb": [[7.75, 9.62, 3.97], [2.94, 13.54, 9.71], [7.33, 0.04, 9.78], [8.65, 4.93, 5.83], [11.57, 11.94, 11.63], [7.29, 13.44, 13.87], [0.27, 10.14, 4.97], [8.62, 3.9, 1.6], [1.8, 4.49, 2.05], [0.02, 13.29, 7.02], [1.86, 11.86, 0.98], [1.89, 8.07, 6.41], [9.53, 9.64, 13.44], [6.38, 0.31, 5.52], [4.59, 5.46, 13.11], [5.29, 2.91, 8.97], [6.01, 9.86, 8.87], [4.1, 11.03, 4.29]], "Se": [[14.0, 6.21, 7.85], [5.46, 7.9, 12.8], [12.04, 4.15, 5.3], [3.79, 4.48, 3.78], [9.17, 14.34, 7.97], [1.05, 1.44, 12.23], [3.99, 13.15, 1.61], [10.52, 11.5, 5.87], [0.93, 2.84, 4.72], [10.2, 5.17, 8.63], [2.77, 6.49, 0.51], [12.55, 8.86, 4.11], [13.15, 12.57, 13.66], [6.96, 2.44, 2.93], [5.3, 0.38, 7.9], [8.33, 11.03, 9.34], [11.94, 1.72, 13.97], [4.27, 8.9, 5.77], [13.85, 10.12, 9.19], [7.44, 7.88, 7.32], [11.64, 5.63, 2.15], [7.94, 2.64, 9.84], [10.36, 2.24, 2.83], [2.05, 4.83, 11.08], [8.1, 1.9, 13.71], [6.26, 4.05, 6.27], [12.38, 7.27, 11.24], [1.29, 13.6, 4.69], [13.74, 8.33, 0.47], [9.04, 7.45, 0.36], [4.84, 1.84, 11.41], [0.82, 6.3, 3.69], [2.0, 9.91, 2.95], [10.96, 8.78, 7.92], [5.26, 5.78, 9.78], [1.13, 0.72, 8.49], [2.91, 8.76, 10.46], [9.44, 13.38, 12.31], [6.16, 5.51, 0.88], [5.33, 11.62, 11.14], [10.78, 10.72, 1.16], [5.56, 9.7, 2.59], [8.27, 13.56, 1.96], [3.87, 2.4, 0.61], [8.65, 7.54, 11.02], [3.17, 9.99, 14.07], [2.94, 4.32, 7.47], [12.79, 3.32, 10.24], [1.5, 12.31, 11.52], [2.8, 11.72, 7.79], [12.38, 0.59, 6.46], [12.32, 12.92, 3.08], [8.02, 5.93, 3.45], [6.57, 12.14, 5.98], [13.92, 4.76, 13.85], [0.71, 0.82, 1.42], [7.24, 10.63, 14.32], [10.04, 4.61, 12.66], [12.36, 14.1, 10.47]]}}, "density": {"method": "The volume that VASP's r²SCAN+rVV10 gave after the learned potential's quench.", "known_error": "It was about 4% under the measured density in 32 chalcogenide glasses and films.", "g_per_cm3": 4.95}, "thermal_conductivity": {"method": "Calculated by the harmonic theory of Allen and Feldman, in r²SCAN+rVV10 without spin, by our plane-wave PAW DFT code. That relaxed the cell's atoms again at its volume, to 0.003 eV/Å, and found its force constants by perturbation theory, at 300 eV and Γ. They were interpolated to 4×4×4 wavevectors, with the long-ranged forces of the Born charges. A mode's diffusivity sums its couplings to the others by the heat flux, and we gave that sum's delta function a Gaussian's standard deviation of 0.36 meV, which is four spacings of the lower half of the modes. The modes have Bose–Einstein statistics, and the structure is frozen at every temperature. Anharmonicity, the long free paths of sound waves, any electrons' heat and a film's interfaces are left out.", "known_error": "It usually reads low, and it failed its check on changes. For about 35 chalcogenide glasses and films at room temperature, it gave a median of about 0.75 of the measured value, and 0.6 to 1.15 for eight in ten. Most bulk selenides read about 0.7, as did Ge₂Sb₂Te₅, the best-measured film, while one laboratory's films and two Te-rich glasses mostly read high. It followed the changes among bulk Ge–Ga–Se glasses, but among like tellurides it did worse than assuming none. Other temperatures are unchecked, and many such glasses soften or crystallise below 600 K.", "at_300_k_w_per_m_k": 0.173, "along_x_y_and_z_at_300_k_w_per_m_k": [0.189, 0.171, 0.159], "by_temperature_w_per_m_k": {"100 K": 0.155, "150 K": 0.166, "200 K": 0.17, "250 K": 0.172, "300 K": 0.173, "400 K": 0.174, "500 K": 0.175, "600 K": 0.175}}, "dielectric_response": {"method": "Perturbation theory in r²SCAN+rVV10 by our DFT code, on one shifted k-point, with the ions' part from the harmonic modes at Γ. One soft mode can dominate that part in a cell.", "known_error": "These weren't checked against measurements, and defect levels in a quenched cell's gap can inflate them. In 99 chalcogenide cells the electronic constant was a median 6% above that of a method in VASP, and the static one 9%. In this cell, the program warned that the k-points may be too few for this response.", "electronic_dielectric_constant": 11.3, "static_dielectric_constant": 23.8, "mean_born_charges_e": {"Ge": 2.35, "Sb": 2.68, "Se": -1.9}}, "run_times": ["r²SCAN+rVV10 relaxation, perturbation theory with a field and Allen–Feldman sums in our DFT code (104 atoms): 1,156 s on 16 vCPUs (AMD EPYC)."]}